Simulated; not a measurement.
{"formula": "Ba2LaMnSe5", "space_group": "Cmc2_1", "property": "orbital make-up of the electronic states", "method": {"name": "r²SCAN+rVV10, with Löwdin's projections of the states", "program": "our DFT code", "known_error": "In our tests on 61 crystals, our DFT code and VASP agreed within 0.05 eV on a centre and 1 point on a share nine times in ten, but another choice of orbitals often changes a share by 10 to 60% of itself, and typically moves a centre by 0.1 eV, or by 0.3 for an early metal's d and 0.7 for a metal's p."}, "notes": ["Our DFT code projects the states on free atoms' orbitals, made orthogonal by Löwdin's method, and our own script averages over energy, so counts and shares are approximate.", "A shell's centre is the mean energy of the middle 80% of its filled states, over all its element's atoms, and its marks are the means around their 10% and 90% points. Its count includes its share of the bonds, so a formally empty shell has one too.", "Energies are from the valence-band top, and states are counted down to −12 eV, or −17 for Ba 5p, La 5d and Se 4p. A shell may have gaps between its marks, so its centre is a mean and needn't be a level. Weight in a distant band can pull a mark far out, and the centre too.", "The shares of the highest filled and the lowest empty state are means over any states that are degenerate with them. Those within 0.3 eV can differ, since a flatter band nearby can outweigh that state.", "The rest of the states lies in shells that aren't named, such as most elements' outer s, or in no orbital, as between the atoms. Most metals' empty p shells aren't projected on, so their neighbours' counts and shares take in part of that weight.", "The empty d shell of Ba is projected on for the shares, and not for the counts.", "The d shells of Ba and La are wide enough to take in part of the neighbours' states, so their weight in the filled states can be too high.", "The f shell of La is empty in the free atom, so its count is mixed in from other states, and its weight in the filled states depends much on the projection.", "These states are calculated without spin–orbit coupling, which would split Ba 5p and Se 4p.", "The remaining notes are on the crystal's structure and ground state.", "r²SCAN+rVV10 can choose the wrong magnetic order, or give one to a crystal that really has none."], "caution": "The crystal's structure or ground state is in some doubt; see the notes after the results.", "structure": {"cell": {"a": 4.439, "b": 18.279, "c": 13.361}, "sites": [["Ba", "4a", 0, 0.1188, 0], ["Ba", "4a", 0, 0.1277, 0.3445], ["La", "4a", 0, 0.1899, 0.6576], ["Mn", "4a", 0, 0.4554, 0.2596], ["Se", "4a", 0, 0.0211, 0.6787], ["Se", "4a", 0, 0.3076, 0.0099], ["Se", "4a", 0, 0.3252, 0.3172], ["Se", "4a", 0, 0.3462, 0.6725], ["Se", "4a", 0, 0.4942, 0.9238]], "relaxed_in": "r²SCAN+rVV10", "starting_structure": "a calculated one from the Alexandria database"}, "values": {"filled_shells": {"Ba 5p": {"electrons_per_atom": 6.0, "centre_eV": -12.28, "lower_mark_eV": -12.9, "upper_mark_eV": -11.3}, "La 5d": {"electrons_per_atom": 1.8, "centre_eV": null, "lower_mark_eV": null, "upper_mark_eV": -1.0}, "La 4f": {"electrons_per_atom": 0.2, "centre_eV": -1.08, "lower_mark_eV": -3.4, "upper_mark_eV": -0.4}, "Mn 3d": {"electrons_per_atom": 5.4, "centre_eV": -2.73, "lower_mark_eV": -3.6, "upper_mark_eV": -0.8}, "Se 4p": {"electrons_per_atom": 5.0, "centre_eV": -1.72, "lower_mark_eV": -3.3, "upper_mark_eV": -0.6}}, "shares_within_0.3_eV_of_the_valence_band_top_percent": {"Se 4p": 71, "Mn 3d": 20, "Ba 5d": 3, "La 5d": 1, "La 4f": 1, "the rest": 3}, "shares_within_0.3_eV_of_the_conduction_band_bottom_percent": {"Se 4p": 71, "Mn 3d": 18, "La 5d": 4, "Ba 5d": 2, "La 4f": 2, "the rest": 4}, "shares_of_the_highest_filled_state_percent": {"Se 4p": 71, "Mn 3d": 22, "Ba 5d": 3, "La 4f": 1, "La 5d": 1, "the rest": 3}, "shares_of_the_lowest_empty_state_percent": {"Se 4p": 73, "Mn 3d": 17, "La 4f": 2, "Ba 5d": 2, "La 5d": 1, "the rest": 6}}, "ground_state": {"method": "r²SCAN+rVV10", "program": "our DFT code", "energy_above_hull_meV_per_atom": 76, "magnetic_order": "antiferromagnetic"}, "notes_on_the_results": {"notes": ["Part of La 5d lies far down, among the s bands, which pull its lower mark down to −11.1 eV, and can pull its centre too, which comes out at −2.80 eV, so neither is given as a value.", "The highest energy at which Ba 5p holds most of the states is −12.08 eV, with no empty range between that and the next filled states.", "The remaining notes are on the crystal's structure and ground state.", "Against the structure on which the magnetic orders were first compared, the lowest one's relaxation strains the crystal by up to 1.6% and shifts atoms by up to 0.12 Å.", "Calculated moments can open a gap as narrow as this crystal's in one that is really a metal, as r²SCAN's do in TaSe₂, though a real gap may also be wider."]}, "run_times": {"this_property": ["Our DFT code, r²SCAN+rVV10 single point with density of states, 2 runs (36 atoms, 48 k-points, 210-point k-mesh for the density of states, spin-polarised): 25 to 27 min each on 16 vCPUs (AMD EPYC).", "Of these, the runs added for the analysis of the shells (methods run: r²SCAN+rVV10) used 7.1 vCPU-hours.", "Of these, the runs added for the analysis of the band edges (methods run: r²SCAN+rVV10) used 6.7 vCPU-hours.", "A calculation may also rest on runs that weren't added for it."]}}